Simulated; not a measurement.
{"formula": "ScCu6In6", "space_group": "Immm", "property": "Bader charges", "method": {"name": "r²SCAN, with Bader's analysis of the density", "program": "our DFT code", "known_error": "In our tests on over 100 crystals, our DFT code's and VASP's mean charges of an element differed by 0.01 e in the median, and by about 0.3 e at most, in perchlorates, where our DFT code's match a calculation with all the electrons."}, "notes": ["Sites are numbered by element in the order of the structure's list, and are given only where an element's atoms differ by 0.05 e or more.", "A Bader charge is not an oxidation state: in a salt it's usually smaller, and in an alloy it also counts how the atoms share the space.", "Our own script averages the atoms' charges, and gives any maximum of the density on a bond between two like atoms of a non-metal or metalloid to those atoms.", "Electrons between the atoms, as in an electride, count as an atom's unless the density has a maximum there."], "structure": {"cell": {"a": 5.383, "b": 9.034, "c": 9.1}, "sites": [["Sc", "2a", 0, 0, 0], ["Cu", "4h", 0, 0.2582, 0.5], ["Cu", "8k", 0.25, 0.25, 0.25], ["In", "4g", 0, 0.3343, 0], ["In", "4i", 0, 0, 0.3375], ["In", "4j", 0.5, 0, 0.174]], "relaxed_in": "r²SCAN", "starting_structure": "a calculated one from the Alexandria database"}, "values": {"mean_charges_e": {"Sc": 1.45, "Cu": -0.26, "In": 0.01}, "charges_of_unlike_sites_e": {"In1": -0.01, "In2": 0.1, "In3": -0.05}, "mean_basin_volumes_Å3": {"Sc": 12.9, "Cu": 14.3, "In": 20.4}}, "ground_state": {"method": "r²SCAN", "program": "our DFT code", "energy_above_hull_meV_per_atom": 24, "magnetic_order": "none"}, "run_times": {"this_property": ["Our DFT code, r²SCAN single point with Bader charges (13 atoms, 384 k-points): 18 s on 16 vCPUs (AMD EPYC)."]}}